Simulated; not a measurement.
{"formula": "Sr4Pt3Cu", "space_group": "Pmm2", "property": "relaxed structure and formation energy", "method": {"name": "r²SCAN", "program": "our DFT code", "known_error": "On alloys and other crystals with few anions or none in our tests, it missed measured formation enthalpies by 0.05 eV per atom and volumes by 1.5% on average. Its competing phases and elements may have used one too. Put on one zero, their energies agreed within 0.13 meV per atom in nine of ten, but about one magnetic run in fifty ended in another state."}, "notes": ["A learned potential took the relaxation's first steps, and DFT finished it. No distortion of lower symmetry was looked for, except any that an order of spins or orbitals brings, so the crystal may be unstable against one.", "The values with spin–orbit coupling rest on a further run, with no atom moved. All the others leave it out. In our tests on six compounds, our DFT code and VASP differed by 0.01 eV per atom on average in the coupling's effect on the formation energy.", "The hull is built from a list of measured and predicted phases of these elements, in the same method. Most of those were relaxed by a learned potential and then loosely by DFT, which in a few left the potential's cell as it was.", "In our tests the cohesive energies of 22 transition metals missed by 0.4 eV per atom on average, and a compound carries its elements' errors in proportion.", "The states at the Fermi level are averaged over about 0.1 eV.", "A label such as Sr1 counts that element's sites, in the structure's order.", "The formation energy is relative to fcc Sr (ferromagnetic in r²SCAN, unlike the real metal; the moments lower that metal by about 8 meV per Sr atom), fcc Pt and fcc Cu.", "Our list of phases has no other structure of this formula, so none was compared."], "values": {"formation_energy_eV_per_atom": -0.714, "energy_above_hull_meV_per_atom": 16, "cohesive_energy_eV_per_atom": 4.23, "band_gap_eV": 0.0, "states_at_fermi_level_per_eV_per_atom": 0.28, "unenhanced_sommerfeld_coefficient_mJ_per_K2_per_mol_of_atoms": 0.66, "density_g_per_cm3": 7.76, "volume_Å3_per_atom": 26.73, "magnetic_order": "none", "formation_energy_with_spin_orbit_eV_per_atom": -0.67, "band_gap_with_spin_orbit_eV": 0.0, "states_at_fermi_level_with_spin_orbit_per_eV_per_atom": 0.3, "dimensions_of_bonding": 3, "is_polar": true, "nearest_neighbours_Å": {"Pt–Cu": 2.55, "Pt–Pt": 2.8, "Sr–Cu": 3.11, "Sr–Pt": 3.11}, "neighbours": {"Sr1": "3 Pt (2 at 3.11 and 1 at 3.17 Å), 4 Cu at 3.24 Å and 6 Sr (2 at 3.94 and 4 at 3.99 Å)", "Sr2": "2 Cu at 3.11 Å, 5 Pt (1 at 3.12 and 4 at 3.24 Å) and 6 Sr (4 at 3.91 and 2 at 3.94 Å)", "Sr3": "7 Pt (4 at 3.17, 2 at 3.24 and 1 at 3.39 Å) and 6 Sr (2 at 3.78 and 4 at 3.91 Å)", "Sr4": "6 Pt (4 at 3.15 and 2 at 3.17 Å), 1 Cu at 3.53 Å and 6 Sr (2 at 3.78 and 4 at 3.99 Å)", "Pt1 and Pt2": "2 Pt at 2.80 Å (105° apart) and 7 Sr at 3.12 to 3.24 Å", "Pt3": "2 Cu at 2.55 Å (121° apart) and 7 Sr (2 at 3.11, 4 at 3.24 and 1 at 3.39 Å)", "Cu": "2 Pt at 2.55 Å (121° apart) and 7 Sr (2 at 3.11, 4 at 3.24 and 1 at 3.53 Å)"}, "lowest_mixture_of_other_formulas": [{"formula": "Sr3Pt2", "space_group": "R-3", "share_of_atoms": 0.577, "formation_energy_eV_per_atom": -0.808, "structure_is_from": "the Materials Project"}, {"formula": "SrPt", "space_group": "P6_3/mmc", "share_of_atoms": 0.288, "formation_energy_eV_per_atom": -0.902, "structure_is_by_analogy": true}, {"formula": "SrCu13", "space_group": "Fm-3c", "share_of_atoms": 0.135, "formation_energy_eV_per_atom": -0.031, "structure_is_by_analogy": true}], "energy_above_that_mixture_meV_per_atom": 16}, "structure": {"cell": {"a": 4.283, "b": 4.439, "c": 11.25}, "sites": [["Sr", "1a", 0, 0, 0], ["Sr", "1b", 0, 0.5, 0.2889], ["Sr", "1c", 0.5, 0, 0.5022], ["Sr", "1d", 0.5, 0.5, 0.7744], ["Pt", "1a", 0, 0, 0.7183], ["Pt", "1b", 0, 0.5, 0.5662], ["Pt", "1c", 0.5, 0, 0.2006], ["Cu", "1d", 0.5, 0.5, 0.0886]], "relaxed_in": "r²SCAN", "before_relaxation": {"source": "a calculated one from the Alexandria database", "space_group": "Pmm2", "cell": {"a": 4.291, "b": 4.491, "c": 11.336}, "sites": [["Sr", "1a", 0, 0, 0], ["Sr", "1b", 0, 0.5, 0.2883], ["Sr", "1c", 0.5, 0, 0.5025], ["Sr", "1d", 0.5, 0.5, 0.7745], ["Pt", "1a", 0, 0, 0.719], ["Pt", "1b", 0, 0.5, 0.5659], ["Pt", "1c", 0.5, 0, 0.2018], ["Cu", "1d", 0.5, 0.5, 0.0856]]}}, "notes_on_the_results": {"notes": ["The relaxed crystal is itself among the listed phases, one from Alexandria.", "No lower state came from starting with parallel spins."]}, "run_times": {"relaxation_and_ground_state": ["The learned potential PET-MAD, first guess at the structure, which DFT may not use (8 atoms): 17 s on 4 vCPUs (AMD EPYC).", "Our DFT code, r²SCAN single point, 5 runs (8 atoms): from 16 s (168 k-points, light settings) to 42 s (384 k-points) on 4 vCPUs (AMD EPYC), summing to 2.1 min.", "Our DFT code, r²SCAN relaxation (8 atoms, 196 k-points, 5 steps): 14 s on 16 vCPUs (AMD EPYC).", "Our DFT code, r²SCAN single point with band energies (8 atoms, 200 k-points, bands at 207 k-points): 24 s on 16 vCPUs (AMD EPYC).", "Our DFT code, r²SCAN single point with density of states (8 atoms, 96 k-points, 768-point k-mesh for the density of states): 48 s on 4 vCPUs (AMD EPYC).", "Our DFT code, r²SCAN+SOC single point with density of states (8 atoms, 96 k-points, 768-point k-mesh for the density of states): 63 s on 16 vCPUs (AMD EPYC).", "Together these used 40 vCPU-minutes."]}}